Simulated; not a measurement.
{"material": "amorphous Al₀.₉Ga₀.₁O₁.₅ on InGaP₂", "family": "amorphous insulators on silicon, germanium and other cubic channels", "design": {"channel": "InGaP2", "host": "Al", "guest": "Ga", "share": 0.1, "nitrogen": 0}, "what": "one periodic stack of amorphous Al₀.₉Ga₀.₁O₁.₅ and InGaP₂(001), with two interfaces", "formula": "Al56Ga30In24O105P40", "method": "A stack is periodic, with two abrupt interfaces on InGaP₂(001), and has no native oxide, interlayer, hydrogen or fixed charge. Both of the channel's faces end in Ga and In. The insulator has just enough extra anions to take the electrons of the faces' cut bonds. The channel is an unstrained, ordered cell of eight atoms, and not a random alloy. The insulator was melted and quenched between the faces by the learned potential PET-MAD, with every mass set to 25 u, under restraints that keep the channel whole, its back bonds free of anions, the anions apart and the film unpolarised. Then r²SCAN relaxed it for up to about eight steps at one k-point, with the channel's inner planes held, and lined up the two sides by the potentials at their atoms. The insulator's edges are medians over 6 cells of the glass alone, which PET-MAD quenched and r²SCAN relaxed. They are from PBE0 with 1/ε∞ of exact exchange, in one snapshot of PET-MAD's zero-point and 300 K vibrations. The channel's edges are HSE06's at r²SCAN's lattice, with the valence edge raised as spin–orbit coupling raises r²SCAN's. The code is our DFT code, but for the channel's lattice and spin–orbit shift and the glass's ε∞, which are VASP's.", "check_against_measurements": {"summary": "This method failed its check, against internal photoemission from one group on 12 channels and photoemission from seven groups on silicon. Between channels, a change in the insulator's conduction edge over the channel's valence edge was 0.68 eV off (root mean square), where 0.5 was allowed and predicting no change gives 0.70. A change of insulator was 0.69 eV off for electrons, against 0.64, and 0.87 for holes, against 0.92. Without silica, both were about twice as far off as predicting no change. Against internal photoemission, the conduction edges of insulators other than silica lay 0.5 eV too low on silicon, on average, and 0.5 eV too high on germanium. Barriers for holes were 0.7 eV too high on average, and Al₂O₃'s and HfO₂'s on silicon 0.9 to 2.3 eV too high. Nine of the alloy channels weren't compared, SiGe among them. The channel's gap, which the barrier for electrons subtracts, is unchecked, as are the density, the permittivity and the bonds.", "properties": {}}, "caveats": ["The potential feels no long-range field, and it sets where the ions near the interface end up, and so the interface's dipole. Melting eight pairs again in r²SCAN moved their mean barriers by up to 0.7 eV, and the standard errors leave that out.", "A stack has a gap if r²SCAN gives it over 0.3 eV at its one k-point. The others are averaged in, and the mean is unsound if they are the majority.", "By our own rule, a cell is partly crystallised if its cations' strongest Bragg peak is over half a perfect crystal's. Glassy ones have 0.15 to 0.4 of it, and some lie between.", "The hybrid's gaps of these glasses can miss those of real films by about 2 eV either way. Silica's is 9.9 eV against a measured 8.9 (Afanas'ev and Stesmans, 2000)."], "this_stack": {"electron_barrier_ev": 1.753, "hole_barrier_ev": 3.303, "r2scan_gap_at_one_k_point_ev": 2.017}, "mean_of_all_stacks": {"electron_barrier_ev": 1.693, "hole_barrier_ev": 3.363, "percent_with_a_gap": 100.0}, "partly_crystallised": false, "strongest_bragg_peak_of_the_cations": 0.138, "mean_atom_of_the_channel_faces": {"bonds_to_insulator_anions": 2.25, "bonds_to_insulator_cations": 0.312, "bonds_along_the_face": 0.0, "share_with_under_four_bonds": 0.0}, "largest_force_left_ev_angstrom": 0.169, "quench_ps": 14.1, "structure_from_learned_potential": {"lattice_angstrom": [[11.355, 0.0, 0.0], [0.0, 11.355, 0.0], [0.0, 0.0, 30.775]], "sites_fractional": [["Ga", 0.0061, 0.0104, 0.457], ["In", 0.2285, 0.2383, 0.4597], ["Ga", 0.0151, 0.5295, 0.4631], ["In", 0.2373, 0.7579, 0.4773], ["Ga", 0.5186, 0.9886, 0.458], ["In", 0.7225, 0.2308, 0.4615], ["Ga", 0.4731, 0.4921, 0.4514], ["In", 0.8066, 0.7856, 0.4586], ["P", 0.105, 0.3794, 0.4181], ["P", 0.3854, 0.1187, 0.4185], ["P", 0.1203, 0.8735, 0.4176], ["P", 0.3677, 0.6431, 0.4167], ["P", 0.6067, 0.3691, 0.4134], ["P", 0.8802, 0.1307, 0.4152], ["P", 0.6295, 0.8654, 0.4134], ["P", 0.8928, 0.6291, 0.413], ["Ga", 0.9957, 0.2534, 0.3696], ["In", 0.2511, 0.9982, 0.37], ["Ga", 0.0072, 0.7533, 0.3683], ["In", 0.2468, 0.5012, 0.3708], ["Ga", 0.4957, 0.2451, 0.3689], ["In", 0.753, 0.0027, 0.3675], ["Ga", 0.4974, 0.7484, 0.3693], ["In", 0.7476, 0.4982, 0.3704], ["P", 0.1144, 0.125, 0.3228], ["P", 0.3856, 0.375, 0.3228], ["P", 0.1144, 0.625, 0.3228], ["P", 0.3856, 0.875, 0.3228], ["P", 0.6144, 0.125, 0.3228], ["P", 0.8856, 0.375, 0.3228], ["P", 0.6144, 0.625, 0.3228], ["P", 0.8856, 0.875, 0.3228], ["Ga", 0.0, 0.0, 0.2767], ["In", 0.25, 0.25, 0.2767], ["Ga", 0.0, 0.5, 0.2767], ["In", 0.25, 0.75, 0.2767], ["Ga", 0.5, 0.0, 0.2767], ["In", 0.75, 0.25, 0.2767], ["Ga", 0.5, 0.5, 0.2767], ["In", 0.75, 0.75, 0.2767], ["P", 0.1144, 0.375, 0.2306], ["P", 0.3856, 0.125, 0.2306], ["P", 0.1144, 0.875, 0.2306], ["P", 0.3856, 0.625, 0.2306], ["P", 0.6144, 0.375, 0.2306], ["P", 0.8856, 0.125, 0.2306], ["P", 0.6144, 0.875, 0.2306], ["P", 0.8856, 0.625, 0.2306], ["Ga", 0.0, 0.25, 0.1845], ["In", 0.25, 0.0, 0.1845], ["Ga", 0.0, 0.75, 0.1845], ["In", 0.25, 0.5, 0.1845], ["Ga", 0.5, 0.25, 0.1845], ["In", 0.75, 0.0, 0.1845], ["Ga", 0.5, 0.75, 0.1845], ["In", 0.75, 0.5, 0.1845], ["P", 0.1144, 0.125, 0.1384], ["P", 0.3856, 0.375, 0.1384], ["P", 0.1144, 0.625, 0.1384], ["P", 0.3856, 0.875, 0.1384], ["P", 0.6144, 0.125, 0.1384], ["P", 0.8856, 0.375, 0.1384], ["P", 0.6144, 0.625, 0.1384], ["P", 0.8856, 0.875, 0.1384], ["Ga", 0.0103, 0.9946, 0.0943], ["In", 0.25, 0.2535, 0.0905], ["Ga", 0.0004, 0.5023, 0.0925], ["In", 0.2564, 0.7413, 0.0899], ["Ga", 0.5, 0.9969, 0.0938], ["In", 0.7512, 0.2516, 0.094], ["Ga", 0.4991, 0.5024, 0.0909], ["In", 0.7583, 0.7386, 0.092], ["P", 0.1254, 0.3971, 0.0469], ["P", 0.3887, 0.121, 0.0472], ["P", 0.118, 0.8734, 0.0449], ["P", 0.3796, 0.6081, 0.0404], ["P", 0.6245, 0.3812, 0.0465], ["P", 0.9002, 0.1272, 0.0517], ["P", 0.6093, 0.859, 0.0507], ["P", 0.8926, 0.6215, 0.0398], ["Ga", 0.9971, 0.2736, 0.0115], ["In", 0.2726, 0.9784, 0.0008], ["Ga", 0.0308, 0.7327, 0.9961], ["In", 0.2404, 0.4946, 0.9785], ["Ga", 0.5296, 0.2292, 0.0078], ["In", 0.7565, 0.9926, 0.0204], ["Ga", 0.4852, 0.7501, 0.0012], ["In", 0.7684, 0.4807, 0.9933], ["Al", 0.5718, 0.9664, 0.8569], ["O", 0.3115, 0.0581, 0.6694], ["O", 0.4659, 0.1326, 0.7221], ["O", 0.1397, 0.8705, 0.895], ["Al", 0.395, 0.5912, 0.8852], ["O", 0.9593, 0.7177, 0.6784], ["O", 0.1732, 0.678, 0.9719], ["O", 0.445, 0.1995, 0.6314], ["Al", 0.5688, 0.1333, 0.5446], ["O", 0.6461, 0.5472, 0.7137], ["O", 0.0369, 0.9185, 0.7159], ["O", 0.4849, 0.4825, 0.7979], ["Ga", 0.9928, 0.3436, 0.8285], ["Al", 0.212, 0.422, 0.6711], ["Ga", 0.4311, 0.8618, 0.5596], ["Al", 0.0776, 0.5546, 0.7413], ["Al", 0.8334, 0.4222, 0.5428], ["O", 0.6739, 0.1878, 0.6931], ["O", 0.36, 0.2773, 0.8093], ["O", 0.7318, 0.5306, 0.5687], ["O", 0.6342, 0.1096, 0.992], ["Al", 0.3607, 0.998, 0.7228], ["O", 0.3446, 0.381, 0.5838], ["O", 0.8276, 0.8496, 0.7638], ["O", 0.5852, 0.426, 0.627], ["O", 0.5322, 0.3525, 0.8754], ["O", 0.8962, 0.3601, 0.9734], ["O", 0.5533, 0.5738, 0.4921], ["O", 0.3876, 0.4974, 0.9305], ["Al", 0.3746, 0.0517, 0.6146], ["O", 0.7635, 0.7092, 0.9128], ["O", 0.8885, 0.1117, 0.7259], ["Al", 0.9228, 0.8976, 0.5484], ["Al", 0.3236, 0.9584, 0.8256], ["O", 0.3181, 0.3163, 0.9766], ["O", 0.8281, 0.5126, 0.6624], ["Al", 0.4984, 0.3347, 0.8192], ["O", 0.9722, 0.7519, 0.5607], ["O", 0.2212, 0.0628, 0.9436], ["O", 0.3356, 0.5064, 0.6666], ["O", 0.3642, 0.3917, 0.4765], ["O", 0.1472, 0.4759, 0.5448], ["O", 0.8174, 0.1048, 0.8289], ["O", 0.9786, 0.2543, 0.7831], ["Al", 0.7011, 0.6828, 0.5673], ["Al", 0.7515, 0.0799, 0.6096], ["O", 0.9925, 0.5051, 0.8351], ["Al", 0.4105, 0.2412, 0.6862], ["O", 0.5869, 0.2583, 0.7811], ["O", 0.5013, 0.2742, 0.543], ["Ga", 0.6665, 0.8705, 0.7733], ["O", 0.7839, 0.9625, 0.9541], ["O", 0.7195, 0.7903, 0.6924], ["Al", 0.8658, 0.8903, 0.8211], ["O", 0.6584, 0.9923, 0.6452], ["Al", 0.5246, 0.1083, 0.7809], ["Al", 0.9561, 0.7176, 0.6185], ["Al", 0.257, 0.2334, 0.8462], ["O", 0.1085, 0.4565, 0.9241], ["O", 0.5755, 0.959, 0.9146], ["Ga", 0.4926, 0.5067, 0.6736], ["Al", 0.9798, 0.461, 0.6458], ["Al", 0.6246, 0.3025, 0.7291], ["O", 0.9015, 0.9188, 0.491], ["O", 0.5903, 0.728, 0.768], ["O", 0.7303, 0.1849, 0.9102], ["O", 0.9298, 0.5163, 0.5152], ["O", 0.1419, 0.3378, 0.8513], ["O", 0.0047, 0.1017, 0.8945], ["O", 0.4979, 0.3607, 0.704], ["Al", 0.8733, 0.8194, 0.7097], ["O", 0.8655, 0.141, 0.6412], ["Al", 0.1788, 0.8951, 0.5833], ["O", 0.7225, 0.746, 0.5153], ["O", 0.7848, 0.733, 0.6116], ["O", 0.7708, 0.3537, 0.7297], ["Al", 0.9553, 0.0382, 0.6808], ["Al", 0.1739, 0.3501, 0.5732], ["O", 0.5466, 0.7171, 0.9459], ["Al", 0.8851, 0.5991, 0.8097], ["O", 0.2303, 0.0722, 0.8495], ["O", 0.6849, 0.4756, 0.9308], ["Ga", 0.1127, 0.7903, 0.6864], ["O", 0.3956, 0.8689, 0.9719], ["O", 0.0862, 0.5022, 0.6885], ["O", 0.27, 0.8197, 0.5426], ["O", 0.4078, 0.9914, 0.7793], ["O", 0.8683, 0.3724, 0.5977], ["O", 0.1197, 0.3682, 0.6275], ["O", 0.2441, 0.244, 0.5292], ["O", 0.2886, 0.5257, 0.8513], ["O", 0.0032, 0.5747, 0.6055], ["Al", 0.7423, 0.4549, 0.6192], ["O", 0.1101, 0.6575, 0.8821], ["Al", 0.6481, 0.3249, 0.9124], ["Al", 0.9936, 0.2376, 0.626], ["Al", 0.4148, 0.3452, 0.9244], ["O", 0.7854, 0.3097, 0.5126], ["O", 0.9888, 0.9893, 0.7984], ["Al", 0.4109, 0.8142, 0.6687], ["O", 0.9683, 0.7826, 0.945], ["O", 0.806, 0.951, 0.5826], ["O", 0.1286, 0.7027, 0.7383], ["O", 0.9103, 0.312, 0.8818], ["O", 0.5385, 0.2838, 0.9514], ["O", 0.1137, 0.0997, 0.4874], ["Al", 0.1941, 0.1409, 0.6913], ["Al", 0.2618, 0.7575, 0.7595], ["O", 0.3731, 0.8777, 0.6184], ["O", 0.5367, 0.1008, 0.8373], ["O", 0.9169, 0.5598, 0.7527], ["O", 0.2075, 0.0652, 0.741], ["Al", 0.0447, 0.592, 0.5473], ["O", 0.0613, 0.2232, 0.5739], ["Al", 0.6684, 0.0623, 0.9392], ["O", 0.3438, 0.7254, 0.906], ["O", 0.4748, 0.0237, 0.5677], ["Al", 0.8296, 0.2343, 0.6954], ["O", 0.6101, 0.0934, 0.4909], ["O", 0.7357, 0.5696, 0.813], ["Al", 0.9081, 0.1208, 0.7837], ["O", 0.6918, 0.8896, 0.8321], ["O", 0.8753, 0.9183, 0.6641], ["Al", 0.8327, 0.8382, 0.9254], ["O", 0.6676, 0.1788, 0.5831], ["O", 0.6379, 0.0172, 0.7528], ["Al", 0.3245, 0.5208, 0.794], ["Al", 0.4895, 0.3219, 0.599], ["Al", 0.7977, 0.5022, 0.7186], ["O", 0.1896, 0.4871, 0.7702], ["Al", 0.1341, 0.0256, 0.8951], ["Al", 0.0107, 0.7781, 0.8768], ["Al", 0.6114, 0.6958, 0.7119], ["O", 0.0725, 0.1219, 0.6596], ["O", 0.0563, 0.9717, 0.5579], ["Ga", 0.5598, 0.7263, 0.5027], ["O", 0.2597, 0.2813, 0.6925], ["O", 0.2142, 0.8737, 0.7946], ["O", 0.3095, 0.2518, 0.8999], ["O", 0.2891, 0.8337, 0.7074], ["O", 0.2433, 0.0432, 0.5832], ["Al", 0.1369, 0.1106, 0.5459], ["O", 0.8991, 0.893, 0.8779], ["O", 0.3612, 0.6665, 0.7815], ["Al", 0.6414, 0.6248, 0.9122], ["O", 0.4941, 0.6833, 0.6749], ["O", 0.429, 0.8927, 0.8616], ["O", 0.5418, 0.6223, 0.866], ["Al", 0.4559, 0.8384, 0.9181], ["O", 0.4899, 0.9228, 0.6971], ["Al", 0.8688, 0.1566, 0.8785], ["Al", 0.599, 0.0441, 0.6965], ["Al", 0.5868, 0.6036, 0.8082], ["Al", 0.2281, 0.2184, 0.9474], ["Al", 0.3679, 0.3409, 0.5289], ["Al", 0.7486, 0.8664, 0.6376], ["Al", 0.1969, 0.7375, 0.9188], ["Al", 0.9977, 0.3487, 0.9281], ["O", 0.0798, 0.2443, 0.9598], ["O", 0.1145, 0.8111, 0.627], ["O", 0.5481, 0.7401, 0.566], ["O", 0.0981, 0.6486, 0.4926], ["O", 0.9385, 0.7396, 0.8261], ["O", 0.4675, 0.8613, 0.4954], ["Al", 0.1339, 0.5034, 0.8675], ["O", 0.9457, 0.3201, 0.6736], ["Al", 0.1099, 0.9633, 0.7657]]}, "structure_after_r2scan": {"lattice_angstrom": [[11.355, 0.0, 0.0], [0.0, 11.355, 0.0], [0.0, 0.0, 30.775]], "sites_fractional": [["Ga", 0.9969, 0.0043, 0.4548], ["In", 0.2227, 0.2243, 0.4554], ["Ga", 0.0242, 0.5085, 0.4731], ["In", 0.2309, 0.7629, 0.4772], ["Ga", 0.5169, 0.9934, 0.4587], ["In", 0.7167, 0.2329, 0.4631], ["Ga", 0.4657, 0.4946, 0.4514], ["In", 0.8062, 0.7695, 0.4599], ["P", 0.1017, 0.3742, 0.4178], ["P", 0.3854, 0.1155, 0.4163], ["P", 0.1149, 0.8706, 0.4161], ["P", 0.3625, 0.6462, 0.416], ["P", 0.6045, 0.3737, 0.414], ["P", 0.8729, 0.1309, 0.4153], ["P", 0.6284, 0.8634, 0.4153], ["P", 0.9026, 0.6195, 0.4147], ["Ga", 0.992, 0.2508, 0.3694], ["In", 0.2484, 0.995, 0.3692], ["Ga", 0.0021, 0.7482, 0.3683], ["In", 0.2439, 0.499, 0.3712], ["Ga", 0.4965, 0.2472, 0.3689], ["In", 0.7497, 0.999, 0.3681], ["Ga", 0.4971, 0.7493, 0.3697], ["In", 0.7506, 0.5007, 0.3716], ["P", 0.1144, 0.125, 0.3228], ["P", 0.3856, 0.375, 0.3228], ["P", 0.1144, 0.625, 0.3228], ["P", 0.3856, 0.875, 0.3228], ["P", 0.6144, 0.125, 0.3228], ["P", 0.8856, 0.375, 0.3228], ["P", 0.6144, 0.625, 0.3228], ["P", 0.8856, 0.875, 0.3228], ["Ga", 0.0, 0.0, 0.2767], ["In", 0.25, 0.25, 0.2767], ["Ga", 0.0, 0.5, 0.2767], ["In", 0.25, 0.75, 0.2767], ["Ga", 0.5, 0.0, 0.2767], ["In", 0.75, 0.25, 0.2767], ["Ga", 0.5, 0.5, 0.2767], ["In", 0.75, 0.75, 0.2767], ["P", 0.1144, 0.375, 0.2306], ["P", 0.3856, 0.125, 0.2306], ["P", 0.1144, 0.875, 0.2306], ["P", 0.3856, 0.625, 0.2306], ["P", 0.6144, 0.375, 0.2306], ["P", 0.8856, 0.125, 0.2306], ["P", 0.6144, 0.875, 0.2306], ["P", 0.8856, 0.625, 0.2306], ["Ga", 0.0, 0.25, 0.1845], ["In", 0.25, 0.0, 0.1845], ["Ga", 0.0, 0.75, 0.1845], ["In", 0.25, 0.5, 0.1845], ["Ga", 0.5, 0.25, 0.1845], ["In", 0.75, 0.0, 0.1845], ["Ga", 0.5, 0.75, 0.1845], ["In", 0.75, 0.5, 0.1845], ["P", 0.1144, 0.125, 0.1384], ["P", 0.3856, 0.375, 0.1384], ["P", 0.1144, 0.625, 0.1384], ["P", 0.3856, 0.875, 0.1384], ["P", 0.6144, 0.125, 0.1384], ["P", 0.8856, 0.375, 0.1384], ["P", 0.6144, 0.625, 0.1384], ["P", 0.8856, 0.875, 0.1384], ["Ga", 0.0087, 0.9956, 0.0945], ["In", 0.2493, 0.2539, 0.0905], ["Ga", 0.9994, 0.5014, 0.0926], ["In", 0.2588, 0.74, 0.0907], ["Ga", 0.501, 0.9967, 0.0928], ["In", 0.7524, 0.2496, 0.0931], ["Ga", 0.4994, 0.5016, 0.0907], ["In", 0.7566, 0.7402, 0.092], ["P", 0.123, 0.3961, 0.0461], ["P", 0.3878, 0.122, 0.0461], ["P", 0.1219, 0.8746, 0.0475], ["P", 0.3798, 0.6084, 0.0394], ["P", 0.6245, 0.3805, 0.0457], ["P", 0.8995, 0.1241, 0.0493], ["P", 0.6121, 0.8608, 0.0482], ["P", 0.8901, 0.6197, 0.0409], ["Ga", 0.9931, 0.2741, 0.0099], ["In", 0.2678, 0.9808, 0.0002], ["Ga", 0.0282, 0.7365, 0.0009], ["In", 0.2366, 0.4971, 0.9786], ["Ga", 0.5307, 0.2286, 0.007], ["In", 0.7615, 0.9887, 0.0136], ["Ga", 0.4836, 0.7538, 0.0001], ["In", 0.7651, 0.4841, 0.9921], ["Al", 0.5581, 0.9654, 0.8561], ["O", 0.2979, 0.0614, 0.668], ["O", 0.4514, 0.1408, 0.7202], ["O", 0.1355, 0.8716, 0.8895], ["Al", 0.3881, 0.5947, 0.8847], ["O", 0.9435, 0.7211, 0.6782], ["O", 0.1611, 0.6759, 0.971], ["O", 0.414, 0.2238, 0.6309], ["Al", 0.5537, 0.1523, 0.5474], ["O", 0.6384, 0.5578, 0.7112], ["O", 0.0257, 0.9228, 0.7149], ["O", 0.4781, 0.4867, 0.7972], ["Ga", 0.9884, 0.3457, 0.8271], ["Al", 0.203, 0.4152, 0.6625], ["Ga", 0.4223, 0.8738, 0.5602], ["Al", 0.0758, 0.5511, 0.736], ["Al", 0.8237, 0.4403, 0.5397], ["O", 0.663, 0.1926, 0.6915], ["O", 0.3593, 0.2685, 0.8068], ["O", 0.7135, 0.5362, 0.567], ["O", 0.6322, 0.1082, 0.9898], ["Al", 0.3493, 0.0026, 0.7209], ["O", 0.3012, 0.4066, 0.5719], ["O", 0.8107, 0.8625, 0.7616], ["O", 0.5711, 0.4364, 0.6261], ["O", 0.524, 0.3547, 0.8742], ["O", 0.8923, 0.3631, 0.9725], ["O", 0.5176, 0.5788, 0.4976], ["O", 0.3797, 0.4981, 0.9289], ["Al", 0.3584, 0.0725, 0.6141], ["O", 0.765, 0.7073, 0.9165], ["O", 0.8777, 0.1173, 0.7243], ["Al", 0.9146, 0.9022, 0.5471], ["Al", 0.312, 0.9578, 0.8243], ["O", 0.3111, 0.3171, 0.9746], ["O", 0.817, 0.5155, 0.659], ["Al", 0.4919, 0.338, 0.8182], ["O", 0.9556, 0.7571, 0.5605], ["O", 0.2135, 0.0624, 0.9421], ["O", 0.3518, 0.454, 0.6504], ["O", 0.3592, 0.3832, 0.4716], ["O", 0.0792, 0.4549, 0.5315], ["O", 0.8091, 0.0968, 0.8282], ["O", 0.9614, 0.2591, 0.7819], ["Al", 0.6888, 0.6892, 0.5672], ["Al", 0.7449, 0.084, 0.6063], ["O", 0.9881, 0.5079, 0.8317], ["Al", 0.3961, 0.2593, 0.6875], ["O", 0.583, 0.2594, 0.7816], ["O", 0.4803, 0.2905, 0.5509], ["Ga", 0.6506, 0.8785, 0.7727], ["O", 0.7762, 0.9661, 0.9461], ["O", 0.7011, 0.798, 0.6904], ["Al", 0.8514, 0.9008, 0.8188], ["O", 0.6483, 0.0014, 0.6426], ["Al", 0.5064, 0.1144, 0.7803], ["Al", 0.9437, 0.7234, 0.6185], ["Al", 0.2528, 0.2331, 0.8441], ["O", 0.1017, 0.459, 0.9213], ["O", 0.5589, 0.9625, 0.9135], ["Ga", 0.4965, 0.5089, 0.675], ["Al", 0.9667, 0.4624, 0.6406], ["Al", 0.6183, 0.3028, 0.7296], ["O", 0.8938, 0.9144, 0.4897], ["O", 0.5787, 0.7331, 0.7678], ["O", 0.7208, 0.1887, 0.9075], ["O", 0.8965, 0.5558, 0.5121], ["O", 0.1399, 0.3407, 0.8474], ["O", 0.9937, 0.0981, 0.8932], ["O", 0.4906, 0.3697, 0.7085], ["Al", 0.8553, 0.8235, 0.7085], ["O", 0.8554, 0.1444, 0.6398], ["Al", 0.1776, 0.8983, 0.5847], ["O", 0.707, 0.7464, 0.5143], ["O", 0.7736, 0.7367, 0.6116], ["O", 0.7612, 0.3595, 0.7265], ["Al", 0.9439, 0.0408, 0.6799], ["Al", 0.1446, 0.3473, 0.5633], ["O", 0.538, 0.7196, 0.9436], ["Al", 0.8833, 0.6, 0.8042], ["O", 0.2208, 0.0735, 0.8479], ["O", 0.6791, 0.4777, 0.9294], ["Ga", 0.0964, 0.7942, 0.6854], ["O", 0.3885, 0.8693, 0.9717], ["O", 0.088, 0.5051, 0.6818], ["O", 0.264, 0.8286, 0.5413], ["O", 0.3933, 0.9932, 0.7773], ["O", 0.8586, 0.3849, 0.5941], ["O", 0.1057, 0.3669, 0.6202], ["O", 0.2294, 0.2419, 0.525], ["O", 0.2816, 0.5324, 0.8492], ["O", 0.9977, 0.5823, 0.6035], ["Al", 0.7274, 0.4575, 0.6162], ["O", 0.0979, 0.6606, 0.8793], ["Al", 0.64, 0.3284, 0.9113], ["Al", 0.9858, 0.2361, 0.6235], ["Al", 0.4073, 0.3459, 0.9238], ["O", 0.8058, 0.3321, 0.5031], ["O", 0.98, 0.9939, 0.7968], ["Al", 0.3946, 0.8199, 0.667], ["O", 0.9646, 0.8113, 0.956], ["O", 0.7985, 0.9525, 0.5817], ["O", 0.1238, 0.7005, 0.7342], ["O", 0.9066, 0.3119, 0.8802], ["O", 0.5324, 0.2854, 0.9504], ["O", 0.1079, 0.0907, 0.4848], ["Al", 0.1817, 0.1434, 0.6908], ["Al", 0.2515, 0.7614, 0.7573], ["O", 0.3483, 0.8774, 0.6168], ["O", 0.5234, 0.0983, 0.836], ["O", 0.9147, 0.5556, 0.7479], ["O", 0.1961, 0.0691, 0.7403], ["Al", 0.017, 0.6102, 0.5454], ["O", 0.0424, 0.2164, 0.5697], ["Al", 0.6579, 0.0643, 0.936], ["O", 0.3292, 0.7257, 0.906], ["O", 0.465, 0.0372, 0.5714], ["Al", 0.8202, 0.2391, 0.6926], ["O", 0.5883, 0.1117, 0.4923], ["O", 0.7323, 0.5768, 0.8085], ["Al", 0.8965, 0.124, 0.7823], ["O", 0.6812, 0.8911, 0.8317], ["O", 0.8622, 0.9221, 0.6632], ["Al", 0.8415, 0.8366, 0.9243], ["O", 0.6792, 0.1838, 0.5747], ["O", 0.6206, 0.0234, 0.7513], ["Al", 0.3184, 0.5281, 0.7923], ["Al", 0.4323, 0.3649, 0.6035], ["Al", 0.7899, 0.5072, 0.7152], ["O", 0.1897, 0.4879, 0.7656], ["Al", 0.1252, 0.0265, 0.894], ["Al", 0.0234, 0.7851, 0.8597], ["Al", 0.5942, 0.7046, 0.7115], ["O", 0.0622, 0.1227, 0.658], ["O", 0.0511, 0.9683, 0.557], ["Ga", 0.5449, 0.7309, 0.504], ["O", 0.2412, 0.2858, 0.6929], ["O", 0.1989, 0.8727, 0.794], ["O", 0.3034, 0.2522, 0.898], ["O", 0.2786, 0.8431, 0.7072], ["O", 0.2323, 0.0517, 0.582], ["Al", 0.1252, 0.1063, 0.5432], ["O", 0.9015, 0.8774, 0.8735], ["O", 0.3526, 0.6722, 0.7789], ["Al", 0.6386, 0.6291, 0.912], ["O", 0.4692, 0.6823, 0.6771], ["O", 0.4166, 0.8895, 0.8597], ["O", 0.5373, 0.6258, 0.8653], ["Al", 0.4427, 0.8385, 0.9174], ["O", 0.4786, 0.9285, 0.6935], ["Al", 0.8602, 0.1577, 0.8773], ["Al", 0.5873, 0.05, 0.6944], ["Al", 0.5819, 0.6077, 0.8077], ["Al", 0.2221, 0.2184, 0.9458], ["Al", 0.3541, 0.3398, 0.5246], ["Al", 0.7358, 0.8726, 0.6357], ["Al", 0.1799, 0.7389, 0.9186], ["Al", 0.9915, 0.3518, 0.9269], ["O", 0.0741, 0.2462, 0.9577], ["O", 0.1001, 0.8143, 0.6263], ["O", 0.5391, 0.7524, 0.568], ["O", 0.0992, 0.6499, 0.4958], ["O", 0.9401, 0.7435, 0.8139], ["O", 0.4625, 0.872, 0.4969], ["Al", 0.1276, 0.5053, 0.8655], ["O", 0.9374, 0.324, 0.67], ["Al", 0.0997, 0.9667, 0.7642]]}, "definitions": "The barrier for holes is the channel's valence edge less the insulator's, and that for electrons is the insulator's conduction edge less the channel's. By our own rule, the glass's valence edge passes over one filled level for every 20 anions, which in oxides usually puts it 0.2 to 0.7 eV under the highest, and with nitrogen can put it further. Its conduction edge passes over up to as many empty levels that are spread over fewer than ten atoms.", "run_times": ["r²SCAN and HSE06 on the channel's crystal in our DFT code (8 atoms): 85 s on 16 vCPUs (Intel Xeon).", "melt, quench and vibrations of the glass with PET-MAD, 6 runs (125 atoms): 2,882 to 3,469 s each on 4 vCPUs (AMD EPYC).", "r²SCAN relaxation of the glass in our DFT code, 6 runs (125 atoms): 82 to 259 s each on 16 vCPUs (AMD EPYC).", "levels of the glass in our DFT code, once with HSE06 and twice with dielectric-dependent PBE0, 6 runs (125 atoms): 186 to 327 s each on 16 vCPUs (AMD EPYC).", "melt and quench of the insulator on the channel with PET-MAD, 10 runs (255 atoms): 590 to 1,757 s each on 16 vCPUs (AMD EPYC, Intel Xeon).", "r²SCAN relaxation of the stack in our DFT code, 10 runs (255 atoms): 200 to 694 s each on 16 vCPUs (AMD EPYC, Intel Xeon)."]}